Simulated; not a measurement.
{"formula": "AgHg2InSe4", "space_group": "I-42m", "property": "electric field gradients and quadrupole couplings", "method": {"name": "r²SCAN+rVV10", "program": "dft", "known_error": "These runs use's own PAW data, which differ from the ground state's."}, "notes": ["The gradients are for atoms at rest. Vzz is the tensor's principal value of largest size. A coupling is the size of eQVzz/h, for the isotope's tabulated quadrupole moment Q (Stone, IAEA, INDC(NDS)-0833, 2021).", "Spin–orbit coupling is left out, which can move the gradients at and beside Hg and In. In our tests it moved some heavy elements' by next to nothing, and Bi's in Bi₂Se₃ by over half.", "We haven't compared a gradient at Hg with measurement, so the known error doesn't cover it.", "The remaining notes are on the crystal's structure and ground state.", "r²SCAN+rVV10 puts Cu's and Ag's filled d levels too high, so such a compound's gap is typically 0.6 to 1.1 eV too narrow, and can close."], "caution": "Some of these results are doubtful; see the notes after them.", "values": {"sites": {"Ag": {"Vzz_1e21_V_per_m2": 2.3, "asymmetry": 0.0}, "Hg": {"Vzz_1e21_V_per_m2": -0.41, "asymmetry": 0.0, "Vzz_axis": "along c", "isotope": "201Hg", "quadrupole_coupling_size_MHz": 3.83, "highest_NQR_line_MHz": 1.91}, "In": {"Vzz_1e21_V_per_m2": 0.11, "asymmetry": 0.0, "isotope": "115In", "quadrupole_coupling_size_MHz": 2.09, "highest_NQR_line_MHz": 0.349}, "Se": {"Vzz_1e21_V_per_m2": -11.9, "asymmetry": 0.46}}}, "structure": {"cell": {"a": 6.132, "c": 12.042}, "sites": [["Ag", "2a", 0, 0, 0], ["Hg", "4d", 0, 0.5, 0.25], ["In", "2b", 0, 0, 0.5], ["Se", "8i", 0.2482, 0.2482, 0.3787]], "relaxed_in": "r²SCAN+rVV10", "starting_structure": "a calculated one from the Alexandria database"}, "ground_state": {"method": "r²SCAN+rVV10", "program": "dft", "energy_above_hull_meV_per_atom": 13, "magnetic_order": "none"}, "notes_on_the_results": {"notes": ["At Ag, In and Se, a coarser mesh of k-points may change the gradient by up to a quarter, or by 0.04 × 10²¹ V/m² where it is small."]}, "run_times": {"this_property": ["r²SCAN+rVV10 single point with electric field gradients (8 atoms, 2,025 k-points): 58 s on 4 vCPUs (Intel Xeon).", "r²SCAN+rVV10 single point with electric field gradients on a coarser k-mesh as a check (8 atoms, 864 k-points): 48 s on 4 vCPUs (Intel Xeon).", "Together these used 7.1 vCPU-minutes."]}}